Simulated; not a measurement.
{"formula": "CdS", "space_group": "Fm-3m", "property": "point defect", "of": {"defect": "Cl on S's site"}, "method": {"name": "HSE06 supercell at one k-point, with the atoms held where r²SCAN left them after a search in PBEsol, and corrected for its size", "program": "VASP 6.6.1, with our DFT code for the band gap and the permittivities, and pydefect 0.10.1 for the correction"}, "notes": ["Charges from +1 to −1 were calculated, in a supercell of 54 atoms whose images lie 11.6 Å apart. There, at one mean-value k-point, away from Γ, VASP relaxed nine defect structures with PBEsol, and then, with r²SCAN, the best at each charge that the defect held. A relaxation stops, often at its first step in the second functional, once it is predicted to gain under 4 meV more in the first or 8 meV in the second, and that gain is counted. One that runs out of steps may have up to 50 meV left. The size correction (after Kumagai and Oba) uses a static permittivity of 29.", "Only the nearest neighbours are listed, so longer bonds may be left out.", "A shallow level's depth isn't the hybrid's own, since the model takes its mass and permittivity from the study in r²SCAN.", "The remaining notes are on the crystal's structure and ground state.", "A real form can lie above another if it is made at high pressure or temperature. DFT can also misrank two forms, as r²SCAN puts rutile above anatase, and hcp Co above bcc."], "caution": "Some of these results are doubtful; see the notes after them.", "structure": {"cell": {"a": 5.453}, "sites": [["Cd", "4a", 0, 0, 0], ["S", "4b", 0.5, 0.5, 0.5]], "relaxed_in": "r²SCAN", "starting_structure": "a calculated one from the Materials Project"}, "values": {"host_band_gap_eV": 1.24, "stable_charges": [1, 0], "transition_levels": [{"charges": "+1/0", "above_valence_band_eV": 1.24, "below_conduction_band_eV": 0.0, "kind": "shallow donor"}]}, "measured": ["Measured on CdS (P63mc): defect level below the conduction band 0.03 eV (for Cl, donor, on S site).", "Measured on CdS (P63mc): defect level below the conduction band 32.7 meV, or 0.0327 eV (for Cl, donor, S site).", "Measured on CdS (P63mc): defect level below the conduction band 32.7 meV, or 0.0327 eV (for Cl, donor).", "Measured on CdS (P63mc): defect level below the conduction band 0.03 eV (single crystal, for Cl, donor).", "Measured on CdS (P63mc): defect level below the conduction band 32.7 meV (for Cl, donor, S site)."], "ground_state": {"method": "r²SCAN", "program": "our DFT code", "energy_above_hull_meV_per_atom": 80, "magnetic_order": "none"}, "notes_on_the_results": {"notes": ["VASP then ran HSE06 on two of the defect's structures and on the perfect cell, with the atoms held. Those are the states that were stable in r²SCAN or might become so, and the hybrid hasn't tested any other charge. The valence-band top is the perfect cell's highest level, moved by r²SCAN's step from its k-point to the true top, and the gap of 1.2 eV is HSE06's by our DFT code.", "As the Fermi level rises through the gap, the defect's charge goes from +1 to 0. (+1/0) is shallow: no deeper state of its electron was found, and a hydrogen-like model with a calculated band mass of 0.23 free-electron masses binds it by under 0.01 eV. No negative state was found to be stable in the gap.", "Counting from the valence-band top, the study from r²SCAN's energies, in the same gap, has (+1/0) shallow, under 0.01 eV from the conduction-band bottom by a hydrogen-like model.", "At a charge of +1, it has 6 Cd at 2.86 Å, where S had 6 Cd at 2.73 Å.", "In HSE06 some of the charge is in a band at a charge of 0, so that state is left out.", "At a charge of −1 the extra electrons spread widely from each of the search's usual starting structures that settled in PBEsol, whose conduction band lies too low. So three distorted starting structures were relaxed again at a k-point where that band lies 0.35 eV higher. None gave a settled structure with those electrons localised in the gap. A DX centre isn't ruled out.", "These further numbers aren't settled. A state at a charge of 0 isn't counted, since some of the charge is in a band. If it is counted, then by HSE06's own states, at +1 and 0, (+1/0) lies 0.78 eV inside the conduction band. The energy of so spread an electron depends on the cell. At its one k-point, the perfect crystal's lowest empty level lies 0.96 eV above the conduction-band bottom, and the electron gains up to 0.12 eV by exchange with itself.", "The remaining notes are on the crystal's structure and ground state.", "The crystal lies 80 meV per atom above another structure of this formula, a measured one (COD 1011054) in space group P6_3mc.", "At its size, the gap in r²SCAN is typically 20 to 40% too narrow, by our tests, and can be under half the real one."], "on_the_method": {"known_error": "Twenty donors' levels were 0.13 eV from measured ones on average, but the eight deeper than 0.1 eV were 0.3 off and the worst 1.2."}}, "run_times": {"this_property": ["Our DFT code, r²SCAN single point (2 atoms, 6×6×6 k-mesh): 4 s on 4 vCPUs (Intel Xeon Platinum 8259CL).", "Our DFT code, HSE06 single point with band energies (2 atoms, 7×7×7 k-mesh, bands at 3 k-points): 32 s on 16 vCPUs (AMD EPYC).", "Our DFT code, r²SCAN single point with band energies (2 atoms, 432 k-points, bands at 4 k-points): 4 s on 4 vCPUs (AMD EPYC).", "Our DFT code, r²SCAN DFPT Γ-point phonons, permittivity and Born charges with their ground state (2 atoms, 7×7×7 k-mesh, further k-points of its own for the field's response): 11 s on 4 vCPUs (AMD EPYC).", "pydefect, finite-size charge corrections, 9 runs: 2 to 3 s each on 4 vCPUs (AMD EPYC), summing to 25 s.", "Its runs, timed or not, include those on the perfect crystal, and the semilocal search for the defect's structures."]}}